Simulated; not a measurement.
{"formula": "CdSiP2", "space_group": "I-42d", "property": "a first look at the mean thermal expansion and, from orthorhombic up, each axis's", "method": {"name": "quasi-harmonic phonons in a learned potential, starting from the crystal as relaxed in r²SCAN", "program": "the learned potential PET-MAD", "settings": {"potential": "PET-MAD"}, "run_in": "PET-MAD", "by_quantity": ["bulk modulus: PET-MAD, Reuss's bound at 300 K, on a structure that the potential relaxed and DFT didn't", "Grüneisen parameter: PET-MAD, quasi-harmonic to first order, on a structure that the potential relaxed and DFT didn't, at 300 K", "heat capacity: PET-MAD, quasi-harmonic to first order, at constant pressure, on a structure that the potential relaxed and DFT didn't, at 300 K", "linear thermal expansion: PET-MAD, quasi-harmonic to first order, on a structure that the potential relaxed and DFT didn't, at 300 K; a mean over directions", "mean linear thermal expansion: PET-MAD, quasi-harmonic to first order, on a structure that the potential relaxed and DFT didn't; a mean over directions"], "in_general": "The potential, not DFT, relaxes the crystal, whose phonons are calculated with it pulled and pushed. Grüneisen's relation gives the expansion, at the volume of 0 K. A potential's phonons can change erratically with strain. Which axis expands most is often wrong. The potential gives the forces and stresses. Our own scripts relax the crystal and take its compliance and force constants by finite differences, phonopy interpolates those, and the scripts sum over the modes.", "caveats": ["This first-order formula was chosen here over the full quasi-harmonic one because it matched measured expansions better, and this crystal may have been among those compared."]}, "caution": "Some of these results are doubtful; see the notes after them.", "values": {"mean_linear_thermal_expansion_at_300_K_by_a_learned_potential_in_10⁻⁶/K": 5.0, "mean_linear_thermal_expansion_from_300_to_1000_K_by_a_learned_potential_in_10⁻⁶/K": 6.0, "mean_Grüneisen_parameter_at_300_K_by_a_learned_potential": 0.67, "thermal_pressure_coefficient_at_300_K_by_a_learned_potential_in_MPa/K": 1.12, "Reuss_bulk_modulus_at_300_K_by_a_learned_potential_in_GPa": "74.5 (and 76.9 at 0 K without vibrations)", "heat_capacity_at_constant_pressure_at_300_K_by_a_learned_potential_in_J/(K·mol_of_atoms)": 21.5, "thermal_expansion_along_a_at_300_K_by_a_learned_potential_in_10⁻⁶/K": 8.3, "thermal_expansion_along_b_at_300_K_by_a_learned_potential_in_10⁻⁶/K": 8.3, "thermal_expansion_along_c_at_300_K_by_a_learned_potential_in_10⁻⁶/K": -1.8}, "structure": {"cell": {"a": 5.696, "c": 10.476}, "sites": [["Cd", "4a", 0, 0, 0], ["Si", "4b", 0, 0, 0.5], ["P", "8d", 0.2963, 0.25, 0.125]], "relaxed_in": "r²SCAN", "starting_structure": "a calculated one from the Open Quantum Materials Database"}, "notes_on_the_results": {"notes": ["Thermal expansion, quasi-harmonic to first order, in the learned potential PET-MAD, which learned r²SCAN. The potential itself relaxed the crystal, to 21.25 Å³ per atom, and every value here is for that structure, which DFT didn't relax. The phonons are on a dense mesh, with the crystal pulled and pushed a little. The axes are those of its cell in I-42d, with a = 5.70 and c = 10.45 Å. The values along them are very unsure: the length of our pulls alone can part two equivalent directions by 10 × 10⁻⁶/K, as it did when hcp Zr was treated as orthorhombic. It leaves out electrons, spins, defects, melting and other changes of phase, and any anharmonicity beyond the modes' shift with strain.", "At 300 K the mean linear coefficient is 5.0 × 10⁻⁶/K: 8.3 across c and −1.8 along c. The mean coefficient is 1.1 at 100 K, 3.7 at 200 K, 5.5 at 400 K, 5.8 at 500 K, 6.1 at 700 K, 6.3 at 1000 K and 6.3 at 1300 K, and averages 6.0 from 300 to 1000 K. The modes and the stiffness are kept as at 0 K, so a real crystal's coefficient usually rises further when hot.", "At 300 K the coefficient is the mean Grüneisen parameter, 0.67, times the heat capacity, 1.67 J/(K cm³), over three times the bulk modulus, 75.3 GPa by Reuss's bound, all at the volume that zero-point motion gives at 0 K. The first two multiply to the thermal pressure coefficient, by which the pressure rises at fixed volume: 1.12 MPa/K.", "The lowest third of the modes, at 90 cm⁻¹ on average and with 65% of their kinetic energy on Cd, have a Grüneisen parameter of −0.08, and add −0.2 × 10⁻⁶/K to the mean coefficient. For the middle third (254 cm⁻¹, 72% on P) those are 0.93 and 2.4, and for the highest (428 cm⁻¹, 57% on P) 1.39 and 2.8.", "If the cell were held, the thermal pressure would grow by 1.33 across c and 0.82 along c, in MPa/K. The compliances that turn that into strain, at the volume of 0 K, are S₁₁ + S₁₂ = 10.1, S₁₃ = −6.19 and S₃₃ = 17.9 per TPa.", "Zero-point motion changes the static crystal's volume by +0.51%, and warming to 300 K by a further +0.21%. That takes the bulk modulus from the static crystal's 76.9 GPa to 74.5. The heat capacity at 300 K is 21.4 J/(K·mol of atoms) at constant volume, and 21.5 at constant pressure."], "on_the_method": {"caveats": ["The phonons are on a dense mesh, with the crystal pulled and pushed a little. The axes are those of its cell in I-42d, with a = 5.70 and c = 10.45 Å. The values along them are very unsure: the length of our pulls alone can part two equivalent directions by 10 × 10⁻⁶/K, as it did when hcp Zr was treated as orthorhombic. It leaves out electrons, spins, defects, melting and other changes of phase, and any anharmonicity beyond the modes' shift with strain."]}}, "run_times": {"this_calculation": ["The learned potential PET-MAD, relaxation (8 atoms): 10 s on 4 vCPUs (AMD EPYC).", "The learned potential PET-MAD, relaxation, and quasi-harmonic phonons in supercells (8-atom unit cell): 2.1 min on 4 vCPUs (AMD EPYC).", "Together these used 8.9 vCPU-minutes."]}}